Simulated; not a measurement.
{"formula": "Y3IrSi3", "space_group": "C2/m", "property": "electric field gradients and quadrupole couplings", "method": {"name": "r²SCAN", "program": "dft", "known_error": "These runs use's own PAW data, which differ from the ground state's."}, "notes": ["The gradients are for atoms at rest. Vzz is the tensor's principal value of largest size. A coupling is the size of eQVzz/h, for the isotope's tabulated quadrupole moment Q (Stone, IAEA, INDC(NDS)-0833, 2021). A site's number counts its element's sites in the structure's order.", "Spin–orbit coupling is left out, which can move the gradients at and beside Ir. In our tests it moved some heavy elements' by next to nothing, and Bi's in Bi₂Se₃ by over half."], "caution": "Some of these results are doubtful; see the notes after them.", "values": {"sites": {"Y1": {"Vzz_1e21_V_per_m2": -2.12, "asymmetry": 0.11}, "Y2": {"Vzz_1e21_V_per_m2": -2.94, "asymmetry": 0.34}, "Y3": {"Vzz_1e21_V_per_m2": -2.28, "asymmetry": 0.58}, "Ir": {"Vzz_1e21_V_per_m2": 13.3, "asymmetry": 0.72, "Vzz_axis": "at 88° to its shortest bond (to Si)", "isotope": "191Ir", "quadrupole_coupling_size_MHz": 263, "highest_NQR_line_MHz": 142}, "Si1": {"Vzz_1e21_V_per_m2": 2.72, "asymmetry": 0.6}, "Si2": {"Vzz_1e21_V_per_m2": -2.69, "asymmetry": 0.21}, "Si3": {"Vzz_1e21_V_per_m2": 2.9, "asymmetry": 0.9}}}, "structure": {"cell": {"a": 10.598, "b": 4.226, "c": 13.539, "beta": 111.13}, "sites": [["Y", "4i", 0.0192, 0, 0.3745], ["Y", "4i", 0.1016, 0, 0.9208], ["Y", "4i", 0.2427, 0, 0.2276], ["Ir", "4i", 0.253, 0, 0.5841], ["Si", "4i", 0.3664, 0, 0.4561], ["Si", "4i", 0.3861, 0, 0.9248], ["Si", "4i", 0.4509, 0, 0.7611]], "relaxed_in": "r²SCAN", "starting_structure": "a calculated one from the Alexandria database"}, "ground_state": {"method": "r²SCAN", "program": "dft", "energy_above_hull_meV_per_atom": 0, "magnetic_order": "none"}, "notes_on_the_results": {"notes": ["By Löwdin's projections in the DFT code, Ir's d orbitals hold 8.08 electrons, and dxy + dx²−y² − (dxz + dyz)/2 − dz² is +0.06, with z along the axis of Vzz. These counts move charge from anions to cations, so they compare only between sites with like neighbours, and to about 0.03 electron. A positive imbalance makes Vzz more positive, but uneven p orbitals, which aren't counted, often outweigh it.", "The gradient at Ir is less sure than the known error says.", "At Y1, Y2, Y3, Si1, Si2 and Si3, a coarser mesh of k-points may change the gradient by up to a quarter, or by 0.04 × 10²¹ V/m² where it is small.", "Where the asymmetry is near 1, Vzz's sign and axis say little."]}, "run_times": {"this_property": ["r²SCAN single point with electric field gradients (14 atoms, 735 k-points): 2.0 min on 4 vCPUs (Intel Xeon).", "r²SCAN single point with electric field gradients on a coarser k-mesh as a check (14 atoms, 400 k-points): 44 s on 4 vCPUs (Intel Xeon).", "r²SCAN single point (14 atoms, 400 k-points): 16 s on 16 vCPUs (AMD EPYC).", "Together these used 15 vCPU-minutes."]}}